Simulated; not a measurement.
{"formula": "Cr2GeTe6", "space_group": "P-31m", "property": "band gap", "method": {"name": "HSE06, without phonons or spin–orbit coupling", "program": "dft", "known_error": "In our tests HSE06 left no gap in two magnets that are measured to have one of about 1 eV or more."}, "notes": ["The calculation keeps the crystal's symmetry, so it could miss a gap that needs orbitals or charges to order, or atoms to pair.", "The remaining notes are on the crystal's structure and ground state.", "r²SCAN+rVV10 can give a metal moments that are too large, or that the real one lacks, and can choose the wrong order."], "caution": "The crystal's structure or ground state is in some doubt; see the notes after the results.", "structure": {"cell": {"a": 7.002, "c": 5.579}, "sites": [["Cr", "2c", "1/3", "2/3", 0], ["Ge", "1a", 0, 0, 0], ["Te", "6k", 0.3508, 0, 0.2643]], "relaxed_in": "r²SCAN+rVV10", "starting_structure": "a calculated one from the Alexandria database"}, "values": {"band_gap_eV": 0.0}, "ground_state": {"method": "r²SCAN+rVV10", "program": "dft", "energy_above_hull_meV_per_atom": 62, "band_gap_eV": 0.0, "band_gap_with_spin_orbit_eV": 0.0, "magnetic_order": "antiferromagnetic"}, "notes_on_the_results": {"notes": ["The remaining notes are on the crystal's structure and ground state.", "The Cr ions lie on a symmetry axis and, by a rough count from the net moment, may have their d level partly filled. Uniform strains that split it led to no clearly lower state, but no run started from a Jahn–Teller distortion that alternates from ion to ion. So r²SCAN+rVV10 could have missed a gap that needs such a distortion, or an order of the orbitals or charges."]}, "run_times": {"this_property": ["HSE06 single point with band energies, 2 runs (18 atoms, 48 k-points, bands at 9 k-points, spin-polarised): 98 s to 1.8 min each on 32 vCPUs.", "PBEsol+U single point, 6 runs (18 atoms, 2×2×2 k-mesh, spin-polarised): 9 to 16 s each on 4 vCPUs (AMD EPYC), summing to 77 s.", "PBEsol+U search for the lowest filling of the orbitals (18 atoms, 2×2×2 k-mesh, spin-polarised, light settings): 15 s on 4 vCPUs (AMD EPYC).", "Together these used 1.9 vCPU-hours."]}}